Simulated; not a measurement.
{"formula": "Ti2Mn4Ge3C3", "space_group": "C2/c", "property": "electric field gradients and quadrupole couplings", "method": {"name": "r²SCAN", "program": "dft", "known_error": "In our tests on 74 crystals, none a known magnet or with a U, 83 quadrupole couplings lay typically 10% from the measured ones, but small ones can be far off, and in four salts with nearly degenerate d orbitals Fe's Mössbauer splittings were mostly 1.6 to 3 times too large."}, "notes": ["The gradients are for atoms at rest. Vzz is the tensor's principal value of largest size. A coupling is the size of eQVzz/h, for the isotope's tabulated quadrupole moment Q (Stone, IAEA, INDC(NDS)-0833, 2021). A site's number counts its element's sites in the structure's order.", "The gradients are those of the magnetic state, whose order, uneven filling of the orbitals or slight distortion can give a site a gradient or an asymmetry that the structure's symmetry forbids. Where it makes a site's atoms differ, the largest is given. An NQR line leaves out the hyperfine field of that order, which would split it.", "The remaining notes are on the crystal's structure and ground state.", "r²SCAN can give a metal moments that are too large, or that the real one lacks, and can choose the wrong order."], "caution": "Some of these results are doubtful; see the notes after them.", "values": {"sites": {"Ti": {"Vzz_1e21_V_per_m2": -0.87, "asymmetry": 0.76, "isotope": "49Ti", "quadrupole_coupling_size_MHz": 5.21, "highest_NQR_line_MHz": 1.05}, "Mn1": {"Vzz_1e21_V_per_m2": 0.89, "asymmetry": 0.13, "Vzz_axis": "at 69° to its shortest bond (to C)", "isotope": "55Mn", "quadrupole_coupling_size_MHz": 7.11, "highest_NQR_line_MHz": 2.13}, "Mn2": {"Vzz_1e21_V_per_m2": 1.05, "asymmetry": 0.91, "Vzz_axis": "at 77° to its shortest bond (to C)", "isotope": "55Mn", "quadrupole_coupling_size_MHz": 8.36, "highest_NQR_line_MHz": 2.24}, "Ge1": {"Vzz_1e21_V_per_m2": -16.9, "asymmetry": 0.11, "isotope": "73Ge", "quadrupole_coupling_size_MHz": 80.0, "highest_NQR_line_MHz": 13.3}, "Ge2": {"Vzz_1e21_V_per_m2": -16.7, "asymmetry": 0.05, "isotope": "73Ge", "quadrupole_coupling_size_MHz": 79.4, "highest_NQR_line_MHz": 13.2}, "C1": {"Vzz_1e21_V_per_m2": -1.21, "asymmetry": 0.6}, "C2": {"Vzz_1e21_V_per_m2": 0.97, "asymmetry": 0.47}}}, "structure": {"cell": {"a": 9.109, "b": 5.17, "c": 12.853, "beta": 103.81}, "sites": [["Ti", "8f", 0.0521, 0.0838, 0.9072], ["Mn", "8f", 0.1145, 0.4183, 0.0879], ["Mn", "8f", 0.2197, 0.4172, 0.4125], ["Ge", "4e", 0, 0.5587, 0.25], ["Ge", "8f", 0.1787, 0.0923, 0.2504], ["C", "4c", 0.25, 0.25, 0], ["C", "8f", 0.0827, 0.2488, 0.4998]], "relaxed_in": "r²SCAN", "starting_structure": "a calculated one from the Open Quantum Materials Database"}, "ground_state": {"method": "r²SCAN", "program": "dft", "energy_above_hull_meV_per_atom": 102, "magnetic_order": "antiferromagnetic"}, "notes_on_the_results": {"notes": ["By Löwdin's projections, Mn1's d orbitals hold 5.66 electrons, and dxy + dx²−y² − (dxz + dyz)/2 − dz² is +0.04, with z along the axis of Vzz; Mn2's d orbitals hold 5.66 electrons, and dxy + dx²−y² − (dxz + dyz)/2 − dz² is +0.04, with z along the axis of Vzz. These counts move charge from anions to cations, so they compare only between sites with like neighbours, and to about 0.03 electron. A positive imbalance makes Vzz more positive, but uneven p orbitals, which aren't counted, often outweigh it.", "At Ti, Ge1, Ge2, C1 and C2, a coarser mesh of k-points may change the gradient by up to a quarter, or by 0.04 × 10²¹ V/m² where it is small.", "Where the asymmetry is near 1, Vzz's sign and axis say little."]}, "run_times": {"this_property": ["r²SCAN single point with electric field gradients, 2 runs (24 atoms, spin-polarised): 2.2 min (300 k-points) and 10 min (720 k-points) on 16 vCPUs (Intel Xeon).", "r²SCAN single point (24 atoms, 300 k-points, spin-polarised): 6.2 min on 16 vCPUs (Intel Xeon).", "Together these used 5.0 vCPU-hours."]}}